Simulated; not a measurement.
{"material": "amorphous SiO₂/largely crystalline HfO₂ with an oxide layer of Bi, at 10.9×10¹⁴ cations/cm²", "family": "thinner and thicker dipole layers between amorphous silica and largely crystalline hafnia", "design": {"dopant": "Bi", "codopant": null, "share": 50, "cations": 12}, "added_cations_1e14_per_cm2": {"Bi": 10.88}, "method": "Learned potentials made this structure. NEP89 quenched the two films, and PET-MAD relaxed them, and then, with every mass set to 25 u, melted the middle of the stack at 5000 K, held it at 3200 K for 4.5 ps, cooled it to 1400 K in 9 ps and then to 100 K, and relaxed it. r²SCAN at 500 eV (PAW, Γ point, dipole correction) then relaxed it for up to 12 steps, towards 0.12 eV/Å. Atoms tagged 0 stayed where the potentials put them, and those tagged 2 moved as one body. The undoped stacks' and crystalline oxides' values were calculated beforehand in the DFT code, with the same PAW files. A threshold shift is the vacuum step of a blank, which is the same stack with a layer of HfO₂, less this stack's. The blank's layer has as many cations as this one. What HSE06 adds to the blank is taken from a blank with eight. No cell was tested for whether bonds still join the silica to the hafnia.", "check_against_measurements": "At this dose the method failed its check. With La, Al and Y, mean shifts from the blank were 0.37 V off, where predicting no shift gives 0.29, though the three came out in the measured order. From the stack with no layer, which wasn't the check's zero, they were 0.20 V off. The measured values were interpolated or scaled from other doses, and the other elements and quantities are unchecked at this one. No measured shift was compared for Bi.", "limits": "There is no silicon channel, gate metal or fixed charge, and the layer was put at the interface by hand. The potentials have no explicit long-range electrostatics. PET-MAD's energies favour large dipoles more than r²SCAN's do, so it probably exaggerates differences between layers. The slab's free faces can set its gap. The melt's height is fixed by an assumed volume for each oxide, which the added thickness mostly repeats.", "note": "This is one small glass. Its step scatters from glass to glass by 0.6 to 1.2 V, depending on the layer, so only the mean of many is a prediction. A state's shares are as the DFT code divides it among the atoms, and another division would give other shares.", "zero_of_the_shifts": "The blank only adds HfO₂ to HfO₂, which should shift nothing, yet its vacuum step lies 0.41 ± 0.05 V from that of the stack with no layer, for an unknown cause. So the zero of these shifts is unsure by about that much, and those from the blank were mostly more negative than the measured ones.", "threshold_shift_of_all_cells_V": {"mean": -0.987, "standard_error": 0.062, "cells": 127, "mean_from_the_stack_with_no_layer": -0.577}, "r2SCAN": {"vacuum_step_hafnia_less_silica_eV": -0.547, "slab_gap_eV": 3.277, "highest_filled_state_shares": {"Si": 0.03, "O": 0.79, "Hf": 0.01, "Bi": 0.18}, "lowest_empty_state_shares": {"Si": 0.0, "O": 0.42, "Hf": 0.08, "Bi": 0.51}, "threshold_shift_V": -0.976, "largest_force_left_eV_per_angstrom": 0.118, "dopants": {"Bi": {"effective_coordination_number": 3.73, "oxygen_bond_angstrom": 2.208, "share_of_its_oxygens_on_Si": 0.16, "share_of_its_oxygens_on_Hf": 0.78}}, "Si_O_Si_bridges": 44, "oxygens_on_one_Si": 8, "O_O_bonds": 0}, "structure_from_the_learned_potentials": {"cell_angstrom": [10.5, 10.5, 31.0], "elements": "Si O O O O O O O O O Si Si O Si O O O O O Si O O Si Si Si O O Si O O O O O Si Si Si Si O O O Si O Si O O Si O Si O O O O O O O Si Si O O Si O Si Si O O Si O O O O O Si Hf Hf O Hf Hf O O O Hf O Hf O O O O O O O O O O O Hf Hf O O O O O O O O O O O Hf O O O Hf O Hf Hf O Hf O O Hf O Hf Hf O O Hf O O Hf O O Hf Hf O Hf O O O Hf O Hf O O Hf O O O Bi O O Bi O O O O Bi O Bi Bi O O Bi O Bi O Bi O O O Bi Bi Bi Bi O", "tags": "010010000000111110100001100110100011110101010110101010110010011000011110111212122212222222211122112221121221121212111212122211122111212111121221111111111111111111111111111111", "positions_angstrom": [[1.001, 0.464, 6.153], [0.856, 9.287, 9.985], [0.733, 9.462, 5.527], [10.414, 1.648, 5.812], [2.95, 8.886, 11.685], [9.079, 9.995, 8.491], [3.467, 5.588, 7.366], [7.79, 6.24, 5.165], [2.524, 7.428, 5.54], [0.857, 7.606, 7.478], [3.625, 1.691, 6.617], [9.263, 5.832, 5.748], [8.868, 0.195, 12.624], [4.158, 8.218, 10.833], [5.293, 4.272, 10.311], [5.455, 2.916, 14.723], [8.016, 6.771, 11.253], [1.061, 4.887, 7.715], [8.106, 3.106, 18.573], [0.24, 6.236, 8.108], [2.949, 3.075, 7.104], [9.174, 3.035, 7.845], [0.988, 7.881, 5.876], [6.563, 3.201, 13.635], [3.875, 5.05, 10.626], [4.939, 6.402, 5.217], [7.831, 2.153, 5.787], [10.16, 0.937, 11.905], [10.343, 6.347, 9.7], [4.55, 7.909, 7.297], [5.908, 2.63, 12.272], [6.599, 3.22, 7.845], [0.977, 0.293, 7.759], [2.572, 4.368, 7.978], [8.214, 0.599, 14.086], [0.049, 10.407, 9.091], [9.078, 5.714, 10.573], [7.466, 9.126, 10.367], [10.41, 6.859, 5.155], [5.514, 8.053, 11.798], [3.802, 6.824, 6.332], [7.372, 2.538, 10.12], [9.294, 2.764, 6.221], [8.256, 4.794, 9.533], [5.089, 1.95, 5.949], [6.809, 7.729, 10.834], [2.837, 4.326, 9.565], [7.906, 3.385, 8.822], [10.258, 2.364, 12.618], [3.947, 0.714, 7.85], [1.023, 0.098, 12.264], [9.305, 6.053, 7.372], [10.156, 1.023, 10.256], [6.349, 5.993, 7.327], [3.467, 4.81, 12.145], [5.848, 2.772, 10.669], [7.565, 9.588, 8.821], [6.233, 4.165, 5.39], [0.626, 8.004, 12.438], [6.339, 5.727, 5.72], [6.504, 0.295, 8.595], [4.935, 0.35, 9.077], [1.316, 9.137, 11.57], [2.498, 0.951, 5.705], [7.126, 8.416, 7.802], [6.422, 2.822, 6.258], [9.533, 4.225, 5.496], [9.69, 4.974, 11.859], [5.988, 7.049, 9.601], [4.87, 1.567, 10.161], [4.508, 9.392, 9.715], [5.906, 7.376, 8.032], [1.92, 1.419, 21.811], [9.026, 10.289, 21.52], [5.089, 4.533, 19.968], [8.779, 7.059, 25.416], [0.339, 6.873, 18.873], [1.775, 8.313, 23.831], [3.188, 9.828, 22.169], [1.778, 0.339, 24.026], [3.528, 9.726, 24.315], [5.278, 8.314, 23.833], [9.37, 3.862, 13.545], [0.031, 5.909, 25.839], [3.528, 3.102, 25.786], [8.778, 5.587, 24.03], [0.028, 8.349, 25.788], [5.276, 3.063, 23.83], [7.024, 3.101, 25.786], [7.027, 8.352, 25.791], [3.529, 0.662, 25.84], [2.218, 5.241, 19.358], [3.919, 1.838, 21.556], [7.071, 9.678, 22.192], [3.528, 4.474, 24.315], [0.028, 9.724, 24.318], [1.557, 3.114, 20.629], [0.683, 4.547, 14.018], [0.029, 3.101, 25.784], [7.027, 0.662, 25.844], [1.778, 3.064, 23.83], [3.857, 9.168, 15.341], [0.64, 6.718, 20.927], [3.529, 5.912, 25.842], [1.364, 7.058, 17.015], [8.777, 8.314, 23.833], [5.28, 0.338, 24.026], [0.568, 10.215, 18.731], [3.539, 4.418, 22.252], [5.277, 5.588, 24.027], [9.79, 8.622, 18.289], [7.028, 9.724, 24.32], [8.722, 8.336, 20.766], [1.78, 7.059, 25.413], [5.282, 3.435, 21.623], [1.601, 8.525, 19.447], [1.67, 3.342, 18.561], [8.777, 0.337, 24.031], [7.067, 7.972, 17.021], [5.279, 1.809, 25.414], [6.872, 10.048, 19.161], [8.778, 1.81, 25.415], [5.278, 7.059, 25.416], [7.026, 5.913, 25.84], [10.239, 1.476, 22.046], [8.625, 4.659, 17.509], [3.278, 2.18, 18.295], [0.029, 0.662, 25.84], [1.779, 1.811, 25.413], [7.021, 4.429, 22.205], [0.206, 9.469, 22.182], [1.891, 8.41, 21.473], [7.027, 4.475, 24.315], [9.37, 0.417, 19.701], [0.029, 4.475, 24.314], [3.264, 6.9, 21.256], [0.384, 1.818, 17.887], [7.902, 2.233, 13.921], [7.786, 8.187, 18.827], [1.781, 5.589, 24.023], [0.847, 5.325, 15.92], [3.524, 8.353, 25.785], [8.777, 3.063, 23.831], [1.826, 5.073, 21.385], [7.397, 4.578, 13.558], [8.759, 6.262, 18.805], [2.089, 6.497, 14.625], [4.659, 0.258, 14.162], [0.173, 4.86, 17.962], [6.262, 7.41, 20.096], [3.851, 0.222, 17.612], [3.79, 1.347, 15.814], [3.653, 6.712, 10.377], [6.865, 5.092, 16.612], [5.787, 1.586, 17.49], [8.965, 3.216, 21.534], [9.328, 6.071, 15.822], [0.563, 1.809, 15.753], [4.341, 6.378, 19.457], [9.304, 0.492, 15.286], [2.082, 3.847, 16.544], [4.712, 3.263, 16.709], [0.025, 4.509, 22.242], [5.385, 0.138, 21.019], [6.62, 1.825, 21.265], [7.317, 7.313, 21.967], [6.787, 10.403, 14.432], [9.676, 3.51, 15.759], [1.706, 10.193, 17.041], [7.33, 6.739, 15.385], [1.759, 8.517, 15.379], [1.562, 5.9, 12.565], [7.823, 1.087, 17.914], [1.739, 0.445, 20.153]]}, "structure_after_r2SCAN": {"cell_angstrom": [10.5, 10.5, 31.0], "elements": "Si O O O O O O O O O Si Si O Si O O O O O Si O O Si Si Si O O Si O O O O O Si Si Si Si O O O Si O Si O O Si O Si O O O O O O O Si Si O O Si O Si Si O O Si O O O O O Si Hf Hf O Hf Hf O O O Hf O Hf O O O O O O O O O O O Hf Hf O O O O O O O O O O O Hf O O O Hf O Hf Hf O Hf O O Hf O Hf Hf O O Hf O O Hf O O Hf Hf O Hf O O O Hf O Hf O O Hf O O O Bi O O Bi O O O O Bi O Bi Bi O O Bi O Bi O Bi O O O Bi Bi Bi Bi O", "tags": "010010000000111110100001100110100011110101010110101010110010011000011110111212122212222222211122112221121221121212111212122211122111212111121221111111111111111111111111111111", "positions_angstrom": [[1.001, 0.464, 6.153], [0.851, 9.246, 9.944], [0.733, 9.462, 5.527], [10.414, 1.648, 5.812], [2.942, 8.813, 11.642], [9.079, 9.995, 8.491], [3.467, 5.588, 7.366], [7.79, 6.24, 5.165], [2.524, 7.428, 5.54], [0.857, 7.606, 7.478], [3.625, 1.691, 6.617], [9.263, 5.832, 5.748], [8.879, 0.132, 12.498], [4.171, 8.181, 10.804], [5.334, 4.238, 10.286], [5.525, 2.812, 14.687], [8.034, 6.764, 11.255], [1.061, 4.887, 7.715], [8.109, 3.037, 18.351], [0.24, 6.236, 8.108], [2.949, 3.075, 7.104], [9.174, 3.035, 7.845], [0.988, 7.881, 5.876], [6.592, 3.109, 13.576], [3.921, 5.013, 10.606], [4.939, 6.402, 5.217], [7.831, 2.153, 5.787], [10.198, 0.886, 11.861], [10.336, 6.349, 9.69], [4.55, 7.909, 7.297], [5.905, 2.535, 12.233], [6.599, 3.22, 7.845], [0.977, 0.293, 7.759], [2.572, 4.368, 7.978], [8.256, 0.512, 13.979], [0.058, 10.389, 9.076], [9.076, 5.701, 10.556], [7.468, 9.115, 10.362], [10.41, 6.859, 5.155], [5.518, 8.034, 11.786], [3.802, 6.824, 6.332], [7.397, 2.51, 10.105], [9.294, 2.764, 6.221], [8.23, 4.806, 9.512], [5.089, 1.95, 5.949], [6.823, 7.718, 10.834], [2.86, 4.301, 9.557], [7.906, 3.385, 8.822], [10.306, 2.288, 12.615], [3.947, 0.714, 7.85], [1.036, 0.015, 12.236], [9.305, 6.053, 7.372], [10.22, 1.024, 10.222], [6.349, 5.993, 7.327], [3.534, 4.785, 12.128], [5.864, 2.733, 10.644], [7.565, 9.588, 8.821], [6.233, 4.165, 5.39], [0.609, 7.92, 12.367], [6.339, 5.727, 5.72], [6.504, 0.295, 8.595], [4.935, 0.333, 9.068], [1.308, 9.062, 11.524], [2.498, 0.951, 5.705], [7.126, 8.416, 7.802], [6.422, 2.822, 6.258], [9.533, 4.225, 5.496], [9.698, 4.91, 11.794], [6.016, 7.038, 9.595], [4.863, 1.554, 10.135], [4.52, 9.374, 9.703], [5.906, 7.376, 8.032], [1.882, 1.324, 21.558], [8.98, 10.209, 21.235], [5.039, 4.431, 19.62], [8.753, 6.978, 25.111], [0.297, 6.827, 18.634], [1.75, 8.232, 23.526], [3.16, 9.762, 21.872], [1.753, 0.257, 23.721], [3.502, 9.644, 24.01], [5.252, 8.232, 23.528], [9.389, 3.802, 13.498], [0.005, 5.828, 25.534], [3.502, 3.021, 25.482], [8.752, 5.505, 23.725], [0.002, 8.268, 25.483], [5.251, 2.981, 23.525], [6.998, 3.02, 25.481], [7.002, 8.27, 25.486], [3.504, 0.581, 25.535], [2.213, 5.176, 19.117], [3.886, 1.768, 21.263], [7.029, 9.61, 21.892], [3.503, 4.393, 24.01], [0.002, 9.642, 24.013], [1.523, 3.052, 20.393], [0.755, 4.454, 13.861], [0.003, 3.019, 25.479], [7.001, 0.58, 25.54], [1.753, 2.982, 23.525], [3.858, 9.085, 15.165], [0.619, 6.657, 20.667], [3.503, 5.83, 25.537], [1.342, 7.022, 16.786], [8.752, 8.232, 23.528], [5.254, 0.256, 23.721], [0.511, 10.16, 18.464], [3.536, 4.357, 21.944], [5.251, 5.507, 23.722], [9.743, 8.564, 18.012], [7.002, 9.643, 24.015], [8.692, 8.256, 20.48], [1.754, 6.977, 25.108], [5.25, 3.357, 21.303], [1.556, 8.472, 19.172], [1.626, 3.271, 18.35], [8.751, 0.256, 23.726], [7.057, 7.85, 16.724], [5.253, 1.728, 25.109], [6.852, 9.954, 18.865], [8.752, 1.728, 25.11], [5.252, 6.978, 25.111], [7.001, 5.831, 25.535], [10.205, 1.402, 21.754], [8.622, 4.572, 17.268], [3.231, 2.108, 18.108], [0.003, 0.58, 25.536], [1.754, 1.729, 25.108], [6.982, 4.36, 21.888], [0.177, 9.406, 21.881], [1.853, 8.35, 21.193], [7.001, 4.394, 24.01], [9.311, 0.364, 19.423], [0.003, 4.393, 24.009], [3.239, 6.843, 20.985], [0.361, 1.753, 17.655], [7.933, 2.149, 13.834], [7.743, 8.1, 18.531], [1.755, 5.507, 23.718], [0.896, 5.27, 15.735], [3.498, 8.271, 25.48], [8.752, 2.982, 23.526], [1.801, 5.005, 21.137], [7.402, 4.493, 13.435], [8.735, 6.192, 18.532], [2.129, 6.444, 14.433], [4.708, 0.171, 14.035], [0.163, 4.803, 17.741], [6.225, 7.309, 19.794], [3.808, 0.166, 17.444], [3.8, 1.266, 15.644], [3.698, 6.67, 10.331], [6.858, 4.978, 16.371], [5.724, 1.552, 17.446], [8.933, 3.136, 21.235], [9.328, 5.91, 15.496], [0.648, 1.702, 15.541], [4.275, 6.301, 19.18], [9.4, 0.386, 15.123], [2.132, 3.807, 16.363], [4.713, 3.237, 16.618], [-0.023, 4.446, 21.944], [5.353, 0.074, 20.729], [6.6, 1.75, 20.965], [7.26, 7.239, 21.675], [6.844, 10.31, 14.358], [9.713, 3.391, 15.594], [1.671, 10.17, 16.782], [7.315, 6.6, 15.096], [1.76, 8.465, 15.144], [1.589, 5.811, 12.425], [7.784, 1.032, 17.675], [1.686, 0.373, 19.887]]}, "run_times": ["melt and quench of 2 cells with the learned potential PET-MAD, 64 runs (174 atoms): 2,103 to 5,799 s each on 4 vCPUs (AMD EPYC, Intel Xeon).", "r²SCAN relaxation, 127 runs (174 atoms): 125 to 728 s each on 16 vCPUs (AMD EPYC, Intel Xeon).", "HSE06 single point, 4 runs (174 atoms): 515 to 901 s each on 16 vCPUs (AMD EPYC)."]}